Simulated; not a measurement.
{"formula": "C5H12N2O", "space_group": "P2_1/c", "property": "orbital make-up of the electronic states", "method": {"name": "r²SCAN+rVV10, with Löwdin's projections of the states", "program": "our DFT code", "known_error": "In our tests on 61 crystals, our DFT code and VASP agreed within 0.05 eV on a centre and 1 point on a share nine times in ten, but another choice of orbitals often changes a share by 10 to 60% of itself, and typically moves a centre by 0.1 eV, or by 0.3 for an early metal's d and 0.7 for a metal's p."}, "notes": ["Our DFT code projects the states on free atoms' orbitals, made orthogonal by Löwdin's method, and our own script averages over energy, so counts and shares are approximate.", "A shell's centre is the mean energy of the middle 80% of its filled states, over all its element's atoms, and its marks are the means around their 10% and 90% points. Its count includes its share of the bonds, so a formally empty shell has one too.", "What a shell has below the lowest energy that is counted, as in the 2s bands of N, O and F, is left out, so its count can be short.", "Energies are from the valence-band top, and states are counted down to −12 eV. A shell may have gaps between its marks, so its centre is a mean and needn't be a level. Weight in a distant band can pull a mark far out, and the centre too.", "The shares of the highest filled and the lowest empty state are means over any states that are degenerate with them. Those within 0.3 eV can differ, since a flatter band nearby can outweigh that state.", "The remaining notes are on the crystal's structure and ground state.", "In a crystal of molecules, the gap in r²SCAN+rVV10 was typically 35 to 45% narrower than by G₀W₀ in our tests."], "caution": "Some of these results are doubtful; see the notes after them.", "values": {"filled_shells": {"C 2p": {"electrons_per_atom": 2.8, "centre_eV": -4.64, "lower_mark_eV": -8.3, "upper_mark_eV": -2.5}, "H 1s": {"electrons_per_atom": 0.7, "centre_eV": -5.3, "lower_mark_eV": -9.9, "upper_mark_eV": -2.3}, "O 2p": {"electrons_per_atom": 4.8, "centre_eV": -2.68, "lower_mark_eV": -6.8, "upper_mark_eV": -0.8}, "N 2p": {"electrons_per_atom": 4.0, "centre_eV": -4.91, "lower_mark_eV": -9.5, "upper_mark_eV": -0.3}}, "shares_within_0.3_eV_of_the_valence_band_top_percent": {"N 2p": 86, "H 1s": 9, "C 2p": 4, "O 2p": 1, "the rest": 1}, "shares_within_0.3_eV_of_the_conduction_band_bottom_percent": {"H 1s": 41, "C 2p": 18, "N 2p": 1, "the rest": 40}, "shares_of_the_highest_filled_state_percent": {"N 2p": 86, "H 1s": 9, "C 2p": 4, "the rest": 1}, "shares_of_the_lowest_empty_state_percent": {"H 1s": 41, "C 2p": 19, "the rest": 39}}, "structure": {"cell": {"a": 4.576, "b": 5.394, "c": 25.384, "beta": 94.75}, "sites": [["C", "4e", 0.1208, 0.2348, 0.1333], ["C", "4e", 0.1428, 0.6256, 0.5714], ["C", "4e", 0.1539, 0.5808, 0.1952], ["C", "4e", 0.3196, 0.0661, 0.1045], ["C", "4e", 0.3364, 0.7026, 0.0419], ["H", "4e", -0.0104, 0.1233, 0.1588], ["H", "4e", -0.0139, 0.5301, 0.5433], ["H", "4e", 0.0343, 0.6715, 0.8955], ["H", "4e", 0.0109, 0.7337, 0.5972], ["H", "4e", 0.2094, 0.5594, 0.0199], ["H", "4e", 0.2309, 0.6396, 0.7486], ["H", "4e", 0.4513, 0.1769, 0.0791], ["H", "4e", 0.4587, 0.695, 0.5138], ["H", "4e", 0.4731, 0.5283, 0.6333], ["H", "4e", 0.5098, 0.0761, 0.6652], ["H", "4e", 0.4969, 0.6097, 0.0695], ["H", "4e", 0.4551, 0.2404, 0.278], ["O", "4e", 0.1203, 0.0785, 0.3034], ["N", "4e", 0.2879, 0.0824, 0.6649], ["N", "4e", 0.3243, 0.7439, 0.2235]], "relaxed_in": "r²SCAN+rVV10", "starting_structure": "a measured one from the Crystallography Open Database"}, "ground_state": {"method": "r²SCAN+rVV10", "program": "our DFT code", "energy_above_hull_meV_per_atom": 52, "magnetic_order": "none"}, "notes_on_the_results": {"notes": ["The rest of the states lies in shells that aren't named, such as most elements' outer s, or in no orbital, as between the atoms. At the conduction-band bottom it is so large that the named shells are a poor description.", "The remaining notes are on the crystal's structure and ground state.", "Its volume ends 9% smaller than in the measured structure from which it began. The calculation leaves out thermal and zero-point expansion.", "Learned potentials relaxed some other structures of this formula and put them higher, and DFT didn't calculate them, so one may still be lower."]}, "run_times": {"this_property": ["Our DFT code, r²SCAN+rVV10 single point with density of states (80 atoms, 90 k-points, 396-point k-mesh for the density of states): 2.4 min on 16 vCPUs (Intel Xeon)."]}}